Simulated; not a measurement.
{"formula": "KBaGaF6", "space_group": "P312", "property": "Bader charges", "method": {"name": "r²SCAN, with Bader's analysis of the density", "program": "our DFT code", "known_error": "In our tests on over 100 crystals, our DFT code's and VASP's mean charges of an element differed by 0.01 e in the median, and by about 0.3 e at most, in perchlorates, where our DFT code's match a calculation with all the electrons."}, "notes": ["A Bader charge is not an oxidation state: in a salt it's usually smaller, and in an alloy it also counts how the atoms share the space.", "Our own script averages the atoms' charges, and gives any maximum of the density on a bond between two like atoms of a non-metal or metalloid to those atoms.", "The remaining notes are on the crystal's structure and ground state.", "The gap of a halide in r²SCAN is typically 25 to 35% too narrow, by our tests."], "structure": {"cell": {"a": 5.949, "c": 5.185}, "sites": [["K", "1a", 0, 0, 0], ["Ba", "1d", "1/3", "2/3", 0.5], ["Ga", "1e", "2/3", "1/3", 0], ["F", "6l", 0.413, 0.0631, 0.7887]], "relaxed_in": "r²SCAN", "starting_structure": "a calculated one from the Alexandria database"}, "values": {"mean_charges_e": {"K": 0.89, "Ba": 1.76, "Ga": 2.19, "F": -0.81}, "mean_basin_volumes_Å3": {"K": 18.6, "Ba": 27.3, "Ga": 6.5, "F": 16.7}}, "ground_state": {"method": "r²SCAN", "program": "our DFT code", "energy_above_hull_meV_per_atom": 72, "magnetic_order": "none"}, "notes_on_the_results": {"notes": ["The basins leave out 4% of the cell, where the density is under 0.001 electrons per bohr³."]}, "run_times": {"this_property": ["Our DFT code, r²SCAN single point with Bader charges (9 atoms, 7×7×7 k-mesh): 24 s on 4 vCPUs (Intel Xeon)."]}}